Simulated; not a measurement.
{"property": "capture of carriers at a defect's level", "host": "rutile TiO₂", "formula": "TiO2", "space_group": "P4_2/mnm", "defect": "Cr on a site of Ti", "symbol": "Cr_Ti", "level": "(0/-1)", "series": ["Capture at the levels of Cr_Ti in rutile TiO₂", "Capture at the (0/-1) level of Cr_Ti in rutile TiO₂, alone and with a neighbouring defect", "Capture at the (0/-1) level of defects on a site of Ti in rutile TiO₂", "Capture at the (0/-1) level of Cr on a cation's site, in several hosts"], "method": "Every value is calculated by DFT, and not measured, in our plane-wave PAW DFT code. Each is under its method's name: the screened hybrid HSE06; DD-r²SCAN, which is r²SCAN with a share of 1/ε∞ = 0.143 of unscreened exact exchange; the middle-range hybrid HISS; or plain r²SCAN, whose gap is too narrow. The cell has 144 sites, on r²SCAN's lattice, with one mean-value k-point and smooth cutoffs centred on 510 eV (HSE06 and HISS) and 540 eV (DD-r²SCAN and r²SCAN). Each charge's start came from a search of many sites, shapes and spins in r²SCAN and HSE06. HSE06 relaxed those starts. To find two states that a downhill path joins, one charge's structure is then given the other charge and relaxed. Each method relaxed both states at those spins, and followed each along the line through the minima, with closed shells kept unpolarised. Lower electronic states were searched for at both minima's structures, and not at the other points. The points take a looser SCF tolerance than the default, which moved a test's energy by under 0.2 meV. Where the carrier leaves its orbital on the defect, the difference of the two curves is extended as a straight line. Levels have Kumagai and Oba's correction (Phys. Rev. B 89, 195205), and count from that method's own band edges. The ions beyond the cell are added, as a second vibration that a point charge displaces, to the relaxation energies, Huang–Rhys factors, light, barriers and cross-sections. Cross-sections follow Alkauskas, Yan and Van de Walle (Phys. Rev. B 90, 075202), on each method's anharmonic curves. All take HSE06's electron–phonon coupling with the bands within 26 meV of the edge, uncorrected for the cell's charge, and a point charge's Sommerfeld factor at HSE06's harmonic mean mass. That analysis is by our own code. There is no spin–orbit coupling, dispersion term, vibrational entropy or narrowing of the gap by vibrations.", "lab_check": {"result": "This kind missed most of the marks that were set before it was compared with measurements. Only its levels passed. The figures are HSE06's, mostly for Si, Ge and GaN, and no gate oxide or silicon nitride was checked.", "levels": "Passed in HSE06 and DD-r²SCAN, and missed in the other two. 55 of 57 were found, and missed by 0.13 eV on average (10% of the gap), and by up to 0.67. DD-r²SCAN's missed by 0.13, HISS's by 0.18 and r²SCAN's by 0.28. Differences within a host missed by 0.14 eV, which is 90% of their mean size, though those over 0.2 eV had the right sign in 93% of pairs. The only three in oxides (Ga₂O₃ and ZnO) were all about 0.4 eV too shallow (34 to 71% of their depth). HSE06's gaps of GaN and AlN are 8% too narrow, and the other hybrids' 5 to 16% too wide. Oxides' gaps may be further off.", "relaxation_energies": "Missed. 20 were too large by 0.17 eV on average (53% of the measured mean), as an offset and not a factor, and the other hybrids' were larger still. In GaN about 0.07 eV of that comes from how the measured ones are defined. Changes within a host were good to 28%, and those over 0.1 eV had the right sign in 96% of pairs. Ten phonon energies were 37% too low, largely as they leave out the ions beyond the cell.", "light": "Missed. All 16 energies were too low, by 0.45 eV on average (17%; DD-r²SCAN's missed by 12% and HISS's by 11%) and by up to 1.3 in ZnO, though changes over 0.2 eV within a host all had the right sign. Ten widths in GaN were within 11% on average, but their order was unreliable.", "cross_sections": "Missed badly. 30 of 44 got a value. The 16 that release under three times their relaxation energy were off by a median factor of 10, and by up to 10⁵. The other 14 were off by a median factor of about 6,000, and by up to 10¹⁰ or more, nearly all too low, as were all 7 at attractive centres.", "barriers": "Missed. The cross-sections' own had a value for only 11, which missed by 0.02 eV on average, or as much as their size. Of the 16 classical barriers on the curves, 8 were under 0.1 eV, and the rest were 0.12 to 2.3 eV. So a high barrier or a small cross-section here doesn't show that the real capture is slow."}, "known_error": "A random sample, of 69 levels of 25 defects, was repeated in HSE06 in a cell about twice as large, at one k-point. In gaps over 2 eV the levels moved by 0.3% of the gap on average, the relaxation energies by 1.5% of their mean and the barriers by 5% of theirs. In narrower gaps those were 1.3%, 7% and 27%, the last mostly in a few cases. Cross-sections typically moved under twofold, but at worst by over 10⁵ (in Ge). By the later, fuller set of those repeats, about one in nine distances between the minima, and one in seven Huang–Rhys factors, moved by 10% or more. Searching 26 crossings in all coordinates changed their barriers by about 20% of their mean, and lowered 5 by over 0.1 eV. In a small cell, VASP's HSE06 repeated 172 sums of the two relaxation energies to 0.3% of their mean in the wider gaps, and to 0.5% in the narrower. In one more it ended in another electronic state, and was 55% higher. A barrier that rests on an extended curve is rough. Searching 47 defects again, with three times the random moves, found a state that was over 0.1 eV lower at 5 of their 154 stable charges (3%), all in oxides.", "definitions": "Q is the mass-weighted distance along the straight line from the higher charge's minimum (x = 0) to the lower's (x = 1). A charge's relaxation energy is its energy at the other's structure above its own minimum. Its phonon energy is from the cell's curvature along Q about that minimum, and its Huang–Rhys factor counts the phonons in its relaxation. A barrier on the curves is the least classical energy at which the two states meet, with the carrier at its band's edge. Tunnelling or a crossing off the line can make a real activation energy far lower, and a repulsive centre's field adds to it. Marcus's is (released − λ)²/4λ, for the mean relaxation energy λ, where the two are within twofold. A capture is inverted if it releases more than the final charge's relaxation energy. Light's energies are vertical ones, between the level and that band's edge. They're given where they lie in the gap and both charges keep the carrier on the defect, and don't show that it glows. A width is at half height, for a Gaussian. It takes one vibration along the line for all those in the cell, and so is narrower than they would give wherever soft and stiff ones both take part. A cross-section is for direct capture by many phonons alone, into one final structure, and is the coefficient over √(3kT/m), with the density-of-states mass. It leaves out capture through excited or hydrogen-like states, other vibrations, Auger capture and light, so a real one can be far larger. The carrier is taken to be in its band, though many oxides trap holes by themselves. A host's atom between the sites, with an empty site beside it, has sometimes just swung aside by about 1 Å, with its bonds whole. A small v is a vacancy.", "notes_with_values_in_HSE06_unless_they_name_another_method": ["This host has a very soft polar vibration, so its values depend more than most on the cell and the lattice.", "In this host HSE06 traps a hole with no defect, about 0.23 eV from its band's edge, and an electron about 0.21 eV from its own. So a defect binds one only by as much as its level is deeper than that."], "band_gap_eV": {"HSE06": 3.42, "DD-r²SCAN": 3.47, "HISS": 4.16, "r²SCAN": 2.22}, "level_above_valence_band_eV": {"HSE06": 1.0, "DD-r²SCAN": 0.99, "HISS": 1.08, "r²SCAN": 0.69}, "distance_between_the_minima_u½Å": {"HSE06": 3.8, "DD-r²SCAN": 3.12, "HISS": 2.2, "r²SCAN": 2.34}, "longest_move_of_an_atom_Å": {"HSE06": 0.18, "DD-r²SCAN": 0.16, "HISS": 0.13, "r²SCAN": 0.12}, "part_of_each_relaxation_energy_from_ions_beyond_the_cell_eV": 0.26, "states": [{"charge": 0, "net_spin_μB": 2, "structure_in_HSE06": "One Cr lies on a 6-fold site of Ti, with 6 O at 1.76 to 2.09 Å.", "relaxation_energy_eV": {"HSE06": 0.91, "DD-r²SCAN": 0.86, "HISS": 1.01, "r²SCAN": 0.71}, "phonon_energy_meV": {"HSE06": 24, "DD-r²SCAN": 26, "HISS": 41, "r²SCAN": 29}, "Huang_Rhys_factor": {"HSE06": 30.0, "DD-r²SCAN": 26.0, "HISS": 21.0, "r²SCAN": 18.0}}, {"charge": -1, "net_spin_μB": 3, "structure_in_HSE06": "One Cr lies on a 6-fold site of Ti, with 6 O at 1.98 to 2.00 Å.", "relaxation_energy_eV": {"HSE06": 1.16, "DD-r²SCAN": 1.09, "HISS": 1.28, "r²SCAN": 0.85}, "phonon_energy_meV": {"HSE06": 24, "DD-r²SCAN": 27, "HISS": 41, "r²SCAN": 31}, "Huang_Rhys_factor": {"HSE06": 40.0, "DD-r²SCAN": 33.0, "HISS": 27.0, "r²SCAN": 22.0}}], "electron_capture": {"reaction": "Cr_Ti(0) + e⁻ → Cr_Ti(-1)", "centre": "neutral", "energy_released_eV": {"HSE06": 2.42, "DD-r²SCAN": 2.48, "HISS": 3.07, "r²SCAN": 1.52}, "Marcus's_barrier_eV": {"HSE06": 0.46, "DD-r²SCAN": 0.58, "HISS": 0.81, "r²SCAN": 0.18}, "emitted_light_eV": {"HSE06": 1.26, "DD-r²SCAN": 1.39, "HISS": 1.8, "r²SCAN": 0.67}, "its_width_at_0_K_eV": {"HSE06": 0.5, "DD-r²SCAN": 0.52, "HISS": 0.63, "r²SCAN": 0.49}, "absorbed_light_that_frees_the_carrier_eV": {"HSE06": 3.32, "DD-r²SCAN": 3.34, "HISS": 4.08}, "doubts_on_the_cross_section": "With the coupling at Cr_Ti(0) instead, HSE06 gives 1.3e-23 cm².", "direct_multiphonon_cross_section_at_300_K_cm²": {"HSE06": 3.1e-19, "DD-r²SCAN": 5.2e-20, "HISS": 2.8e-21, "r²SCAN": 4.3e-17}, "its_range_among_the_hybrids_in_decades": 2.0, "in_HSE06": {"coupling_eV_per_u½Å": 0.0094, "coupling_taken_at": "Cr_Ti(-1)", "Sommerfeld_factor_at_300_K": 1.0, "coefficient_at_300_K_cm³_per_s": 3.8e-12, "cross_section_cm²": {"150 K": 7.1e-20, "450 K": 1.2e-18}, "its_activation_energy_near_300_K_eV": 0.08}}, "hole_capture": {"reaction": "Cr_Ti(-1) + h⁺ → Cr_Ti(0)", "centre": "attractive", "energy_released_eV": {"HSE06": 1.0, "DD-r²SCAN": 0.99, "HISS": 1.08, "r²SCAN": 0.69}, "barrier_rests_on_an_extended_curve_in": "DD-r²SCAN", "barrier_on_the_curves_eV": {"HSE06": 0.0, "DD-r²SCAN": 0.01, "HISS": 0.0, "r²SCAN": 0.0}, "Marcus's_barrier_eV": {"HSE06": 0.0, "DD-r²SCAN": 0.0, "HISS": 0.0, "r²SCAN": 0.0}, "emitted_light_eV": {"HSE06": 0.09, "DD-r²SCAN": 0.13, "HISS": 0.07}, "absorbed_light_that_frees_the_carrier_eV": {"HSE06": 2.16, "DD-r²SCAN": 2.08, "HISS": 2.36, "r²SCAN": 1.54}, "doubts_on_the_cross_section": "A value over 1.6e-14 cm² passes what s-wave scattering allows at 300 K, so it only shows that the capture is very fast.", "direct_multiphonon_cross_section_at_300_K_cm²": {"HSE06": 5.5e-14, "DD-r²SCAN": 3.4e-14, "HISS": 1.8e-14, "r²SCAN": 2.4e-14}, "its_range_among_the_hybrids_in_decades": 0.5, "in_HSE06": {"coupling_eV_per_u½Å": 0.03, "coupling_taken_at": "Cr_Ti(0)", "Sommerfeld_factor_at_300_K": 1.3, "coefficient_at_300_K_cm³_per_s": 4e-07, "cross_section_cm²": {"150 K": 8.9e-14, "450 K": 4.1e-14}, "its_activation_energy_near_300_K_eV": -0.02}}, "agreement_between_methods": {"the_level_lies": {"in the gap's lower half": "HSE06, DD-r²SCAN, HISS and r²SCAN"}, "the_lower_barrier_on_the_curves_is": {"the hole's": "HSE06, DD-r²SCAN, HISS and r²SCAN"}, "the_electron's_capture_is": {"inverted": "HSE06, DD-r²SCAN, HISS and r²SCAN"}, "the_hole's_capture_is": {"inverted": "HSE06, DD-r²SCAN and HISS", "not inverted": "r²SCAN"}, "range_of_λ_among_the_hybrids_as_percent_of_its_mean": 16}, "atoms_in_HSE06": {"orbital_that_takes_the_carrier": "By Löwdin's projections at x = 0.5 and one k-point, which can make like atoms differ, it has 67% on Cr1 (mostly d) and 10% on O1 (mostly p), and 1% on the half of the atoms that is furthest from the defect.", "bonds_and_near_distances_that_change_most_Å_from_0_to_-1": ["O1–Cr1 1.757 → 1.996", "O1–Ti2 2.096 → 1.874", "Ti2–O8 1.849 → 2.017", "O7–Ti4 2.152 → 1.997", "O8–Ti5 2.060 → 1.908", "Ti3–O1 2.094 → 1.951"], "columns": "atom | place at x = 0, in Å from the defect's middle | move to x = 1, in Å | moments at x = 0 and 1, in μB | Bader charges likewise", "nearest_atoms": ["Cr1 | 0.00 0.00 0.00 | 0.09 0.10 0.00 | 1.93 2.73 | 2.16 1.95", "O1 | -1.24 -1.24 0.00 | -0.07 -0.07 0.00 | -0.07 0.02 | -1.11 -1.21", "O2 | 0.98 -0.80 -1.46 | 0.02 -0.01 -0.05 | 0.02 0.03 | -1.19 -1.22", "O3 | 0.98 -0.79 1.46 | 0.02 -0.01 0.05 | 0.02 0.03 | -1.19 -1.22", "O4 | -0.79 0.98 -1.46 | -0.02 0.02 -0.05 | 0.02 0.03 | -1.19 -1.21", "O5 | -0.80 0.98 1.46 | -0.02 0.02 0.05 | 0.02 0.03 | -1.19 -1.21", "O6 | 1.48 1.48 0.00 | 0.03 0.03 0.00 | 0.00 0.02 | -1.19 -1.21", "Ti1 | 0.11 0.02 -2.92 | 0.01 0.14 0.00 | 0.01 0.02 | 2.46 2.45", "Ti2 | -2.28 -2.25 -1.52 | 0.13 0.12 0.05 | 0.01 0.01 | 2.45 2.44", "Ti3 | -2.27 -2.26 1.51 | 0.02 0.04 -0.06 | 0.01 0.01 | 2.45 2.45", "O7 | -3.06 -3.06 0.00 | -0.03 -0.03 0.00 | 0.00 0.00 | -1.22 -1.23", "O8 | -3.09 -3.09 -2.95 | -0.01 -0.01 -0.01 | 0.00 0.00 | -1.21 -1.24", "Ti4 | -4.59 -4.59 0.00 | 0.13 0.03 0.00 | 0.00 0.00 | 2.45 2.45", "Ti5 | -4.50 -4.59 -2.96 | 0.05 0.15 0.01 | 0.00 0.00 | 2.45 2.45"]}, "curves_in_HSE06": {"columns": "x | Q in u½Å | the cell's energy in eV above its own minimum, of Cr_Ti(0) | of Cr_Ti(-1). Brackets mark a point that the curve leaves out, as one charge's electrons are changing their state there or before it, and a dash one that wasn't obtained.", "points": ["-1.20 | -4.56 | 2.649 | –", "-0.94 | -3.59 | 1.446 | (3.852)", "-0.68 | -2.57 | 0.645 | 2.850", "-0.42 | -1.58 | 0.211 | 1.914", "0.00 | 0.00 | 0.000 | 0.900", "0.25 | 0.95 | 0.054 | 0.503", "0.50 | 1.90 | 0.192 | 0.228", "0.75 | 2.85 | 0.392 | 0.059", "1.00 | 3.80 | 0.652 | 0.000", "1.39 | 5.28 | 1.222 | 0.172", "1.71 | 6.50 | (1.674) | 0.643", "2.01 | 7.62 | – | 1.440", "2.29 | 8.71 | – | 2.640"]}, "host_crystal": {"primitive_cell_Å": ["0.0000 0.0000 2.9532", "4.5962 0.0000 0.0000", "0.0000 4.5962 0.0000"], "supercell_matrix": [[3, 0, 2], [-3, 2, 0], [-3, 0, 2]], "nearest_image_Å": 12.8, "means_over_directions_in_r²SCAN": {"optical_permittivity": 7.0, "static_permittivity": 562.0, "mean_longitudinal_optical_phonon_meV": 95}, "masses_of_one_band_and_valley_in_HSE06": {"electron": {"density_of_states": 0.89, "harmonic_mean": 0.84}, "hole": {"density_of_states": 2.6, "harmonic_mean": 2.6}}}, "run_times": ["HSE06 relaxation and search for lower electronic states in our DFT code, 3 runs (144 atoms): 36 to 110 s each on one H100.", "HSE06 in our DFT code: both charges' relaxations, the points of both curves, and the searches for lower electronic states (144 atoms): 242 s on one H100.", "HSE06 relaxation of the perfect supercell, and band edges in the primitive cell, in our DFT code (144 atoms): 18 s on one H200.", "HSE06 electron–phonon couplings with the band edges in our DFT code (144 atoms): 163 s on one H100.", "DD-r²SCAN in our DFT code: both charges' relaxations, the points of both curves, and the searches for lower electronic states (144 atoms): 286 s on one H100.", "DD-r²SCAN relaxation of the perfect supercell, and band edges in the primitive cell, in our DFT code (144 atoms): 30 s on one H200.", "HISS in our DFT code: both charges' relaxations, the points of both curves, and the searches for lower electronic states (144 atoms): 391 s on one H100.", "HISS relaxation of the perfect supercell, and band edges in the primitive cell, in our DFT code (144 atoms): 29 s on one H100.", "r²SCAN in our DFT code: both charges' relaxations, the points of both curves, and the searches for lower electronic states (144 atoms): 1,557 s on 32 vCPUs (AMD EPYC 9755).", "r²SCAN relaxation of the perfect supercell, and band edges in the primitive cell, in our DFT code (144 atoms): 14 s on 32 vCPUs (AMD EPYC)."]}